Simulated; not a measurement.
{"formula": "ZnMnP2O7", "space_group": "P-1", "property": "band gap", "method": {"name": "HSE06, without phonons or spin–orbit coupling", "program": "dft"}, "notes": ["Whether the gap is direct is judged in the zone of the magnetic cell, which is twice as large as the crystal's primitive cell and folds its bands.", "Excitations within a partly filled d shell can absorb light far below this gap.", "The remaining notes are on the crystal's structure and ground state.", "r²SCAN+U can choose the wrong magnetic order, or give one to a crystal that really has none."], "caution": "The crystal's structure or ground state is in some doubt; see the notes after the results.", "values": {"band_gap_eV": 4.7, "gap_type": "direct", "least_direct_gap_eV": 4.7, "sizes_of_the_largest_moments_within_atomic_spheres_μB": {"Mn": 4.12}}, "structure": {"cell": {"a": 6.242, "b": 6.696, "c": 7.006, "alpha": 77.03, "beta": 63.78, "gamma": 79.82}, "sites": [["Zn", "2i", 0.1932, 0.1684, 0.3812], ["Mn", "2i", 0.3991, 0.3068, 0.7152], ["P", "2i", 0.1424, 0.6323, 0.1952], ["P", "2i", 0.2645, 0.823, 0.7425], ["O", "2i", 0.0897, 0.7547, 0.9886], ["O", "2i", 0.095, 0.931, 0.6392], ["O", "2i", 0.1103, 0.3431, 0.6235], ["O", "2i", 0.2217, 0.4118, 0.1556], ["O", "2i", 0.3176, 0.7469, 0.2109], ["O", "2i", 0.4012, 0.6335, 0.6451], ["O", "2i", 0.4414, 0.9636, 0.7292]], "relaxed_in": "r²SCAN+U (U = 1.7 eV on Mn)", "starting_structure": "a calculated one from the Materials Project"}, "ground_state": {"method": "r²SCAN+U", "program": "dft", "energy_above_hull_meV_per_atom": 30, "band_gap_eV": 3.57, "magnetic_order": "antiferromagnetic"}, "notes_on_the_results": {"notes": ["The remaining notes are on the crystal's structure and ground state.", "The crystal lies 30 meV per atom above another structure of this formula, one from the Materials Project in space group P2_1/c."], "on_the_method": {"known_error": "We have no test on such salts of divalent manganese, and in our tests on ten ionic halides without moments, to which it gave 4 to 6 eV, HSE06 was 1.1 to 2.6 eV narrower than the measured band gap."}}, "run_times": {"this_property": ["HSE06 single point with band energies (44 atoms, 12 k-points, bands at 7 k-points, spin-polarised): 93 s on 16 vCPUs (AMD EPYC)."]}}